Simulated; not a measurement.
{"formula": "LiCr2TaO6", "space_group": "R3", "property": "band gap", "method": {"name": "HSE06, without phonons or spin–orbit coupling, but for the values that name the coupling", "program": "dft", "known_error": "In our tests on 44 magnetic insulators of 3d metals, HSE06 missed the measured gap, mostly an edge of absorption, by 0.7 eV on average, and was usually too wide."}, "notes": ["Whether the gap is direct is judged in the zone of the magnetic cell, which is twice as large as the crystal's primitive cell and folds its bands.", "Excitations within a partly filled d shell can absorb light far below this gap.", "That is with the moments along c, and is only an estimate, since a magnet's band edges may be other states in the two methods.", "The remaining notes are on the crystal's structure and ground state.", "r²SCAN+U can choose the wrong magnetic order, or give one to a crystal that really has none."], "caution": "The crystal's structure or ground state is in some doubt; see the notes after the results.", "values": {"band_gap_eV": 4.37, "gap_type": "indirect", "least_direct_gap_eV": 4.44, "band_gap_with_spin_orbit_eV": 4.35, "sizes_of_the_largest_moments_within_atomic_spheres_μB": {"Cr": 2.45}}, "structure": {"cell": {"a": 5.07, "c": 13.797}, "sites": [["Li", "3a", 0, 0, 0], ["Cr", "3a", 0, 0, 0.2171], ["Cr", "3a", 0, 0, 0.7152], ["Ta", "3a", 0, 0, 0.5148], ["O", "9b", 0.0201, 0.3458, 0.792], ["O", "9b", 0.0538, 0.6925, 0.2859]], "relaxed_in": "r²SCAN+U (U = 1 eV on Cr)", "starting_structure": "a calculated one from the Alexandria database"}, "ground_state": {"method": "r²SCAN+U", "program": "dft", "energy_above_hull_meV_per_atom": 68, "band_gap_eV": 3.0, "band_gap_with_spin_orbit_eV": 2.98, "magnetic_order": "antiferromagnetic", "kind_of_order_is_decided_in_this_method": false}, "notes_on_the_results": {"notes": ["The gap with spin–orbit coupling is HSE06's, less the 0.02 eV that the coupling takes from the gap in r²SCAN+U on this structure.", "The remaining notes are on the crystal's structure and ground state.", "The magnetic order is undecided, since the lowest states are too close to rank with confidence.", "The gap depends on the order: in r²SCAN+U and on the same k-points, another state, with a net moment of 6.0 μB per formula unit, has a gap that is 0.32 eV narrower."]}, "run_times": {"this_property": ["HSE06 single point with band energies (20 atoms, 32 k-points, bands at 1 k-point, spin-polarised): 28 s on 16 vCPUs (Intel Xeon)."]}}